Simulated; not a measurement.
{"formula": "SrLaPd2P2", "space_group": "P-3m1", "property": "Bader charges", "method": {"name": "r²SCAN, with Bader's analysis of the density", "program": "our DFT code", "known_error": "In our tests on over 100 crystals, our DFT code's and VASP's mean charges of an element differed by 0.01 e in the median, and by about 0.3 e at most, in perchlorates, where our DFT code's match a calculation with all the electrons."}, "notes": ["A Bader charge is not an oxidation state: in a salt it's usually smaller, and in an alloy it also counts how the atoms share the space.", "Our own script averages the atoms' charges, and gives any maximum of the density on a bond between two like atoms of a non-metal or metalloid to those atoms.", "Electrons between the atoms, as in an electride, count as an atom's unless the density has a maximum there."], "values": {"mean_charges_e": {"Sr": 1.44, "La": 1.69, "Pd": -0.56, "P": -1.0}, "mean_basin_volumes_Å3": {"Sr": 18.4, "La": 20.7, "Pd": 21.9, "P": 23.3}}, "structure": {"cell": {"a": 4.211, "c": 8.437}, "sites": [["Sr", "1a", 0, 0, 0], ["La", "1b", 0, 0, 0.5], ["Pd", "2d", "1/3", "2/3", 0.2543], ["P", "2d", "1/3", "2/3", 0.7382]], "relaxed_in": "r²SCAN", "starting_structure": "a calculated one from the Open Quantum Materials Database"}, "ground_state": {"method": "r²SCAN", "program": "our DFT code", "energy_above_hull_meV_per_atom": 0, "magnetic_order": "none"}, "run_times": {"this_property": ["Our DFT code, r²SCAN single point with Bader charges (6 atoms, 882 k-points): 16 s on 4 vCPUs (AMD EPYC)."]}}